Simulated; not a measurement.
{"formula": "Rb2B2P2O9", "space_group": "P-1", "property": "spin–orbit splittings at the band edges", "method": {"name": "r²SCAN with spin–orbit coupling", "program": "dft", "known_error": "In our tests on 11 semiconductors with no atom heavier than tellurium, r²SCAN's split-off energies were typically 5% under the measured ones (in Carrier and Wei, arXiv:cond-mat/0403409), while its gaps are usually too narrow, and its spin splittings have had only one test against measurement (Sakano et al., arXiv:1205.3005)."}, "notes": ["The bands, and so the gap, were made self-consistent with spin–orbit coupling, with no atom moved.", "The crystal has an inversion, which with time reversal keeps every level twofold, so no band's spins are split.", "Coordinates of k are in the reciprocal axes of the conventional cell.", "The remaining notes are on the crystal's structure and ground state.", "The gap in r²SCAN is typically 20 to 30% too narrow, by our tests."], "structure": {"cell": {"a": 4.49, "b": 6.31, "c": 7.71, "alpha": 94.3, "beta": 106.47, "gamma": 108.59}, "sites": [["Rb", "2i", 0.2251, 0.7901, 0.6513], ["B", "2i", 0.1535, 0.22, 0.9769], ["P", "2i", 0.3728, 0.6463, 0.2036], ["O", "1a", 0, 0, 0], ["O", "2i", 0.0513, 0.7043, 0.1755], ["O", "2i", 0.259, 0.3821, 0.1549], ["O", "2i", 0.4123, 0.272, 0.6006], ["O", "2i", 0.4688, 0.2405, 0.9364]], "relaxed_in": "r²SCAN", "starting_structure": "a guess, made by putting other elements into another crystal's structure, and relaxing or resizing it with learned potentials"}, "values": {"r²SCAN_gap_without_the_coupling_eV": 6.45, "r²SCAN_gap_with_the_coupling_eV": 6.45, "valence_top_at": "near k = (0.37, −0.58, 0.12)", "conduction_bottom_at": "Γ", "valence_spin_splitting_meV": 0, "valence_spin_splitting_coefficient_α_eV_Å": 0, "conduction_spin_splitting_meV": 0, "conduction_spin_splitting_coefficient_α_eV_Å": 0}, "ground_state": {"method": "r²SCAN", "program": "dft", "energy_above_hull_meV_per_atom": 0, "magnetic_order": "none"}, "notes_on_the_results": {"notes": ["Without the coupling, neither edge is a threefold level that lies clear of the other bands, so no split-off energy is given."]}, "run_times": {"this_property": ["r²SCAN+SOC single point with band energies (15 atoms, 60 k-points, with a search for the band edges over many further k-points): 18 s on 16 vCPUs (Intel Xeon)."]}}